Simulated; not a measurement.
{"property": "core-level binding energies and their shifts (XPS)", "surface": "amorphous HfO₂ with 6.7 OH per nm²", "species": "ZrCp(NMe2)3 ((cyclopentadienyl)tris(dimethylamido)zirconium), adsorbed whole. Its Zr is bonded to 1 O of the surface; 1 of its N is bonded to 1 Hf of the surface. Within the slab 1 Hf–O bond opened and 2 Hf–O bonds formed.", "structure_from": "r²SCAN+rVV10 in our DFT code relaxed it, after a search with a learned potential. It's the lowest structure found in which the adsorbate stays whole, and its reactions, which may lead lower, weren't searched for. In that functional it lies at -1.68 eV from the clean slab and the free adsorbate.", "series": ["Core levels after adsorption of compounds of Zr on amorphous HfO₂ with 6.7 OH per nm², changing the ligands", "Core levels after adsorption of ZrCp(NMe2)3 on hydroxylated amorphous oxides, changing the oxide", "Core levels after adsorption of ZrCp(NMe2)3 on hydroxylated HfO₂, changing its form and face"], "slab": "The slab was cut from a glass that the learned potential PET-MAD-S 1.6 quenched from the melt, and that r²SCAN+rVV10 relaxed to zero stress. Its lower part is held, and carries three split water molecules. That potential placed the water, and annealed the slab, and r²SCAN+rVV10 then chose among several forms. Here its cell has 63 O, 28 Hf, 37 H, Zr, 11 C and 3 N in all, on 1.19 nm², which makes 0.84 of the added species per nm². This is one patch of 1.2 nm² of one glass, whose sites differ from each other and from other patches'.", "definition": "A binding energy is the energy that takes one electron out of that atom's core shell, with the other electrons relaxed and the nuclei held, as in the main line of an X-ray photoelectron spectrum (XPS). It counts from the clean face's vacuum level, with the substrate's own lines held where they are on the clean face, as spectra are aligned in practice. A measured spectrum counts from the sample's Fermi level, and so lies several eV lower, so it's the distances between the lines here, the substrate's included, that compare with one. A shift is this line less the other, so that a positive one is a higher binding energy. Its initial-state part is the change in the depth of the shell's Kohn–Sham level without a hole, and its final-state part is the rest, which is negative where the hole is better screened. Satellites, multiplets and vibrations are left out.", "method": "Plane-wave PAW DFT in VASP 6.6.1, in r²SCAN, HSE06 and PBEsol, all on that one structure, with a cutoff of 450 eV, real-space projectors, Gaussian smearing of 0.05 eV, the Γ point, and the Coulomb kernel cut off across the vacuum. The PAW files are O, Hf_sv_GW, H, Zr_sv, C and N_GW. Each energy is the difference of two self-consistent total energies, with and without the hole (ΔSCF). The hole is spherical and has no spin, and the rest of the core is frozen. The runs have no spin. The electron leaves the slab. Our own classical correction turns the thin slab, with a hole in every cell, into a thick solid with one hole. It treats the hole as a charge in a layered dielectric (after Komsa and Pasquarello, Phys. Rev. Lett. 110, 095505, 2013), whose permittivity is the slab's own answer to a field in r²SCAN. With a hole the bands' fillings are held, with few or no empty bands, so VASP's warnings of too few bands and of their order are expected. The energy is minimised until a step gains under 3 meV, or for at most 16 steps (twice, if those still gain over 30), in PBEsol from the ground state's orbitals, and then in each other functional from the last one's. That aims at the state which grows out of the ground state, though where the hole pulls an empty level down, electrons can drift into it. Charges are Bader's, from critic2, and count the hole's own. They're only a rough guide to a shift, since a hole makes its atom's basin swell, and the border between two atoms of one element moves easily. So a species' gain of Bader electrons overstates what the hole draws from the slab, most of all where its atom is bonded to the surface. A bond here is a distance within about 0.4 Å of the sum of two covalent radii.", "scale": "The calculation gives only differences, so each functional is made to match one measured line of each element, which no shift depends on: Zr 3d5/2 at 178.8 eV from the Fermi level in zirconium (as given by the X-Ray Data Booklet), with HSE06 made to match r²SCAN on ZrCl4 gas instead; N 1s at 405.52 eV in NH3 gas (as given by Jana and Herbert, 2023); C 1s at 290.84 eV in CH4 gas (as given by Wang and Chong, 2025); Hf 4f7/2 at 14.2 eV from the Fermi level in hafnium (as given by the X-Ray Data Booklet), with HSE06 made to match r²SCAN on HfCl4 gas instead; O 1s at 539.9 eV in H2O gas (as given by Ozaki et al., 2016). ", "known_errors": "Our lab check was on OH, water and small molecules on oxides, half of them on TiO₂. r²SCAN missed 14 measured shifts between two lines of one element in one sample by 0.30 eV on average, or 11% of their mean size (HSE06 by 0.31 eV and PBEsol by 0.29 eV), and by 1.1 at most, and had the right sign in 14 of the 14 of 0.2 eV or more. It missed 4 distances between lines of unlike elements by 0.34 eV on average, or 0.16% (HSE06 by 0.26 eV and PBEsol by 0.53 eV), and by 0.5 at most. That met our own marks. It had no case like this one, with such a species on this sort of substrate, so these values' errors may be larger. A transition metal's own line in a compound is less sure: r²SCAN missed 6 measured shifts of Ti, Cr, Fe and Co between gases by 0.45 eV on average, or 18% (HSE06 by 0.30 eV). The scale of Zr and Hf is set in a metallic crystal, and carries over to other materials less well. On such scales r²SCAN's binding energies of gases were off from measurements by -0.1 to +0.1 eV for Sn, -1.2 to -0.3 eV for Ti, -1.1 to -0.3 eV for Cr, +0.3 to +0.4 eV for Fe and +0.2 to +0.9 eV for Co (at most 0.3%), and no other element was tested. A distance between such a line and another element's has that error too, and shifts between like compounds should be surer. On the molecules by which we chose the PAW files, r²SCAN's shifts differed on average from those of all-electron PySCF, whose whole core relaxes, by 0.05 eV for Zr (2%; 4 molecules; 0.05 eV in the final-state part alone), 0.04 eV for N (1%; 8 molecules; 0.02 eV in the final-state part alone), 0.05 eV for C (1%; 10 molecules; 0.03 eV in the final-state part alone), 0.04 eV for Hf (2%; 3 molecules; 0.25 eV in the final-state part alone) and 0.03 eV for O (2%; 8 molecules; 0.05 eV in the final-state part alone). In tests on a few insulators and semiconductors, a line moved by 0.03 eV on average and 0.16 at most with the holes twice as far apart, at the same coverage (21 holes, in PBEsol); by 0.03 eV on average and 0.10 at most with a thicker slab (9 holes, in PBEsol); by 0.01 eV on average and 0.08 at most with a finer k-mesh (15 holes, in PBEsol); by 0.03 eV on average and 0.13 at most with a cutoff of 600 eV and exact projectors (9 holes, in r²SCAN). Between our thin slabs of one compound, the distance of the substrate's own lines from each other varies by up to about 0.4 eV (0.7 in SrTiO₃). No shift of a surface species from a free molecule was checked against measurements, and such a one also has the error of the face's vacuum level. The lines are for this coverage, and include the field of the species in the other cells. In three PBEsol tests outside metals, a quarter of the coverage moved a line by 0.14 to 0.37 eV, or 14 to 27% of the species' change to the vacuum level. A line also depends on its structure: bonds 0.02 Å shorter moved one molecule's Hf 4f by 0.22 eV.", "not_calculated": "The lines of 1 further sort of atom in or beside the species.", "substrate": {"about": "Its own lines are of a hole on one atom near the clean slab's middle, which is only 6 Å under its outermost atoms, moved by their initial-state shifts to the mean of that element's atoms there.", "binding_energy_eV": {"Hf 4f7/2": {"r²SCAN": 20.53, "HSE06": 20.5, "PBEsol": 20.19}, "O 1s": {"r²SCAN": 534.35, "HSE06": 534.35, "PBEsol": 534.51}}, "standard_deviation_of_those_atoms'_levels_in_r²SCAN_eV": {"Hf": 0.2, "O": 0.3}, "electronic_permittivity_in_the_slab's_middle_in_r²SCAN": 4.4, "change_of_the_vacuum_level_from_the_clean_face's_in_r²SCAN_eV": -0.13}, "lines": [{"line": "Zr 3d5/2", "atom": "Zr1", "which_is": "Zr in ZrCp(NMe2)3, bonded to 3 N and 5 C, and to O of the surface", "atoms_like_it_with_itself": 1, "bond_lengths_ang": {"N": [2.08, 2.11, 2.36], "C": [2.52, 2.54, 2.64, 2.65, 2.72], "surface O": [2.14]}, "height_over_the_clean_face's_outermost_heavy_atom_ang": 2.0, "binding_energy_eV": {"r²SCAN": 185.3, "HSE06": 185.29, "PBEsol": 184.96}, "shifts": [{"from": "free ZrCp(NMe2)3's Zr bonded to 3 N and 5 C", "eV": {"r²SCAN": -0.16, "HSE06": -0.1}, "initial-state_part_in_r²SCAN_eV": 0.65, "final-state_part_in_r²SCAN_eV": -0.81}], "in_r²SCAN": {"bader_charge_without_and_with_the_hole_e": [2.36, 2.24], "species'_gain_of_bader_electrons_with_the_hole": 0.17, "correction_for_the_hole's_images_already_included_eV": 3.3}}, {"line": "N 1s", "atom": "N2", "which_is": "N in ZrCp(NMe2)3, bonded to 2 C and Zr, and to Hf of the surface", "atoms_like_it_with_itself": 1, "bond_lengths_ang": {"C": [1.46, 1.47], "Zr": [2.36], "surface Hf": [2.34]}, "height_over_the_clean_face's_outermost_heavy_atom_ang": 0.8, "binding_energy_eV": {"r²SCAN": 402.56, "HSE06": 402.67, "PBEsol": 402.69}, "shifts": [{"from": "free ZrCp(NMe2)3's N bonded to 2 C and Zr (the mean of 3 such atoms, at 402.79 eV in r²SCAN, which lie from 402.59 to 402.92)", "eV": {"HSE06": -0.14, "PBEsol": -0.3}, "initial-state_part_in_r²SCAN_eV": 0.58, "final-state_part_in_r²SCAN_eV": -0.81}], "in_r²SCAN": {"bader_charge_without_and_with_the_hole_e": [-1.27, -1.2], "species'_gain_of_bader_electrons_with_the_hole": 0.16, "correction_for_the_hole's_images_already_included_eV": 3.18}}, {"line": "C 1s", "atom": "C3", "which_is": "C in ZrCp(NMe2)3, bonded to 3 H and N", "atoms_like_it_with_itself": 6, "bond_lengths_ang": {"H": [1.09, 1.1, 1.1], "N": [1.45]}, "height_over_the_clean_face's_outermost_heavy_atom_ang": 3.5, "binding_energy_eV": {"r²SCAN": 290.04, "HSE06": 290.07, "PBEsol": 290.0}, "shifts": [{"from": "free ZrCp(NMe2)3's C bonded to 3 H and N", "eV": {"r²SCAN": -0.77, "HSE06": -0.73, "PBEsol": -0.8}, "initial-state_part_in_r²SCAN_eV": 0.0, "final-state_part_in_r²SCAN_eV": -0.77}], "in_r²SCAN": {"bader_charge_without_and_with_the_hole_e": [0.44, -0.73], "species'_gain_of_bader_electrons_with_the_hole": 0.09, "range_of_the_like_atoms'_initial-state_shifts_from_this_one_eV": [-0.14, 0.37], "correction_for_the_hole's_images_already_included_eV": 3.38}}, {"line": "N 1s", "atom": "N4", "which_is": "N in ZrCp(NMe2)3, bonded to 2 C and Zr", "atoms_like_it_with_itself": 2, "bond_lengths_ang": {"C": [1.45, 1.45], "Zr": [2.11]}, "height_over_the_clean_face's_outermost_heavy_atom_ang": 3.8, "binding_energy_eV": {"r²SCAN": 401.96, "HSE06": 402.0, "PBEsol": 402.15}, "shifts": [{"from": "free ZrCp(NMe2)3's N bonded to 2 C and Zr (the mean of 3 such atoms, at 402.79 eV in r²SCAN, which lie from 402.59 to 402.92)", "eV": {"r²SCAN": -0.83, "HSE06": -0.81, "PBEsol": -0.84}, "initial-state_part_in_r²SCAN_eV": -0.01, "final-state_part_in_r²SCAN_eV": -0.82}], "in_r²SCAN": {"bader_charge_without_and_with_the_hole_e": [-1.25, -1.21], "species'_gain_of_bader_electrons_with_the_hole": 0.13, "correction_for_the_hole's_images_already_included_eV": 3.39}}, {"line": "C 1s", "atom": "C5", "which_is": "C in ZrCp(NMe2)3, bonded to H, 2 C and Zr", "atoms_like_it_with_itself": 5, "bond_lengths_ang": {"H": [1.08], "C": [1.42, 1.42], "Zr": [2.52]}, "height_over_the_clean_face's_outermost_heavy_atom_ang": 2.4, "binding_energy_eV": {"r²SCAN": 289.33, "HSE06": 289.47, "PBEsol": 289.36}, "shifts": [{"from": "free ZrCp(NMe2)3's C bonded to H, 2 C and Zr", "eV": {"r²SCAN": -0.5, "HSE06": -0.48, "PBEsol": -0.54}, "initial-state_part_in_r²SCAN_eV": 0.26, "final-state_part_in_r²SCAN_eV": -0.76}], "in_r²SCAN": {"bader_charge_without_and_with_the_hole_e": [-0.2, -1.29], "species'_gain_of_bader_electrons_with_the_hole": 0.09, "range_of_the_like_atoms'_initial-state_shifts_from_this_one_eV": [-0.02, 0.09], "correction_for_the_hole's_images_already_included_eV": 3.29}}, {"line": "Hf 4f7/2", "atom": "Hf6", "which_is": "surface Hf bonded to 6 O, and to N of the species", "atoms_like_it_with_itself": 1, "bond_lengths_ang": {"O": [2.06, 2.07, 2.13, 2.16, 2.17, 2.29], "species N": [2.34]}, "height_over_the_clean_face's_outermost_heavy_atom_ang": -1.4, "binding_energy_eV": {"r²SCAN": 21.09, "HSE06": 21.12, "PBEsol": 20.68}, "shifts": [{"from": "the substrate's own line", "eV": {"r²SCAN": 0.56, "HSE06": 0.62, "PBEsol": 0.49}, "initial-state_part_in_r²SCAN_eV": 0.44, "final-state_part_in_r²SCAN_eV": 0.12}], "in_r²SCAN": {"bader_charge_without_and_with_the_hole_e": [2.66, 2.78], "correction_for_the_hole's_images_already_included_eV": 3.0}}, {"line": "O 1s", "atom": "O7", "which_is": "surface O bonded to H and Hf, and to Zr of the species", "atoms_like_it_with_itself": 1, "bond_lengths_ang": {"H": [1.0], "Hf": [2.07], "species Zr": [2.14]}, "hydrogen_bonds": ["donated to O, 1.56 Å from the H"], "height_over_the_clean_face's_outermost_heavy_atom_ang": 0.0, "binding_energy_eV": {"r²SCAN": 535.33, "HSE06": 535.35, "PBEsol": 535.36}, "shifts": [{"from": "the substrate's own line", "eV": {"r²SCAN": 0.98, "HSE06": 1.0, "PBEsol": 0.85}, "initial-state_part_in_r²SCAN_eV": 0.34, "final-state_part_in_r²SCAN_eV": 0.64}], "in_r²SCAN": {"bader_charge_without_and_with_the_hole_e": [-1.33, -0.91], "correction_for_the_hole's_images_already_included_eV": 3.11}}, {"line": "O 1s", "atom": "O8", "which_is": "surface O bonded to 3 Hf", "atoms_like_it_with_itself": 1, "bond_lengths_ang": {"Hf": [1.99, 2.08, 2.18]}, "height_over_the_clean_face's_outermost_heavy_atom_ang": -3.9, "binding_energy_eV": {"r²SCAN": 534.24, "HSE06": 534.24, "PBEsol": 534.38}, "shifts": [{"from": "the substrate's own line", "eV": {"r²SCAN": -0.11, "HSE06": -0.11, "PBEsol": -0.13}, "initial-state_part_in_r²SCAN_eV": -0.16, "final-state_part_in_r²SCAN_eV": 0.05}], "in_r²SCAN": {"bader_charge_without_and_with_the_hole_e": [-1.27, -0.78], "correction_for_the_hole's_images_already_included_eV": 2.77}}, {"line": "Hf 4f7/2", "atom": "Hf9", "which_is": "surface Hf bonded to 7 O", "atoms_like_it_with_itself": 1, "bond_lengths_ang": {"O": "1.99 to 2.57"}, "height_over_the_clean_face's_outermost_heavy_atom_ang": -2.5, "binding_energy_eV": {"r²SCAN": 21.12, "HSE06": 21.17, "PBEsol": 20.72}, "shifts": [{"from": "the substrate's own line", "eV": {"r²SCAN": 0.6, "HSE06": 0.67, "PBEsol": 0.53}, "initial-state_part_in_r²SCAN_eV": 0.48, "final-state_part_in_r²SCAN_eV": 0.12}], "in_r²SCAN": {"bader_charge_without_and_with_the_hole_e": [2.65, 2.8], "correction_for_the_hole's_images_already_included_eV": 2.81}}], "agreement_of_the_functionals": {"shifts_whose_sign_they_agree_on": 9, "shifts_whose_sign_they_disagree_on": 0, "their_mean_span": "0.10 eV, or 19% of the shifts' mean size"}, "clean_face's_top_atoms'_binding_energies_in_r²SCAN_eV": ["O bonded to H and 2 Hf, 2.6 Å deep: 535.39", "O bonded to H and 2 Hf, 1.3 Å deep: 536.52", "Hf bonded to 6 O, 3.3 Å deep: 20.79", "O bonded to H and Hf, 1.5 Å deep: 535.20", "Hf bonded to 7 O, 3.3 Å deep: 20.74", "O bonded to 3 Hf, 3.4 Å deep: 534.43", "O bonded to 4 Hf, 3.5 Å deep: 533.94", "O bonded to 4 Hf, 3.2 Å deep: 534.44"], "structure": {"about": "In Å, with z along the outward normal. The atoms with lines are numbered, and the rest of the species and the slab's nearest atoms follow.", "cell_ang": [[11.045, 0.0, 0.0], [-0.301, 10.819, 0.0], [0.0, 0.0, 29.0]], "atoms": ["Zr1 0.00 0.00 0.00", "N2 -1.27 -1.63 -1.15", "C3 2.57 0.56 1.54", "N4 -0.18 -1.11 1.79", "C5 0.02 2.49 0.40", "Hf6 -0.53 -1.30 -3.35", "O7 0.64 -0.20 -2.04", "O8 -0.87 -3.52 -5.87", "Hf9 0.03 -4.70 -4.54", "C -1.99 1.52 0.89", "C -1.97 1.81 -0.49", "C -0.73 2.41 -0.80", "C -0.76 1.95 1.45", "H -2.82 1.08 1.42", "H -2.81 1.66 -1.15", "H -0.41 2.74 -1.77", "H 1.02 2.90 0.49", "H -0.47 1.86 2.48", "C -0.76 -2.88 -0.59", "C -2.72 -1.59 -0.92", "H -1.07 -3.76 -1.17", "H 0.33 -2.89 -0.59", "H -1.11 -3.03 0.44", "H -3.22 -2.50 -1.29", "H -3.18 -0.74 -1.42", "H -2.95 -1.54 0.16", "C 0.81 -2.11 2.16", "C -1.26 -1.18 2.74", "H 1.18 -1.92 3.18", "H 0.38 -3.12 2.16", "H 1.66 -2.10 1.48", "H -1.76 -2.16 2.72", "H -0.90 -1.04 3.77", "H -2.02 -0.43 2.55", "C 3.17 -0.43 -0.52", "N 2.06 0.03 0.29", "H 3.76 -1.18 0.02", "H 3.87 0.39 -0.77", "H 2.82 -0.87 -1.45", "H 3.18 -0.19 2.08", "H 3.22 1.43 1.38", "H 1.76 0.85 2.21", "H 1.35 0.39 -2.43", "H -1.74 1.08 -2.54", "H -2.26 -3.46 -2.70", "O 1.78 -4.34 -5.47", "O -0.24 -6.18 -5.92", "O -1.48 -1.11 -5.16", "Hf -2.80 -2.94 -5.41", "O 1.08 -0.67 -4.58", "O -1.81 0.44 -3.24", "O 0.70 -3.08 -3.26", "Hf -0.66 -2.32 -7.68", "O -1.30 -6.29 -3.77", "O -1.79 -3.21 -3.50", "O 1.75 -6.15 -3.76", "H 1.53 -7.00 -3.37", "H 3.07 1.67 -2.81", "O 2.37 1.21 -3.28", "H 0.91 -1.13 -5.46", "O -0.42 -4.19 -8.42", "O -2.64 -2.17 -7.33", "H 1.64 -2.88 -3.41", "O 1.09 -1.90 -6.88", "O -3.17 -5.05 -5.38", "H -1.95 -6.18 -3.07"]}, "run_times": ["the ground state of a slab in VASP, in PBEsol and then r²SCAN and then HSE06, with its answer to a field (143 atoms): 2,890 s on 16 vCPUs (Intel Xeon).", "a core hole of a slab in VASP, in PBEsol and then r²SCAN and then HSE06, 9 runs (143 atoms): 1,696 to 2,667 s each on 16 vCPUs (AMD EPYC, Intel Xeon)."]}